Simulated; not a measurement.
{"formula": "FeUSe3", "space_group": "Cmcm", "property": "effective masses", "method": {"name": "r²SCAN without spin–orbit coupling or phonons, as the bare bands' conductivity masses, averaged over each edge's carriers at 300 K", "program": "The DFT code and BoltzTraP2 26.3.1"}, "notes": ["A carrier's mass is the harmonic mean over directions.", "The distance to the next band is the least at one k-point, among the states within 0.1 eV of the edge.", "The masses are averaged over magnetic domains.", "The moments are held in their order, which a real crystal may have lost at 300 K. Another order, even of nearly the same energy, can halve or double a heavy mass.", "In reality an actinide's 5f bands are much changed by spin–orbit coupling and by correlation, which are left out, so the figures for any edge that is made of them are only a rough guide.", "The remaining notes are on the crystal's structure and ground state.", "A partly filled 5f shell has several states in r²SCAN, and a calculation can end in one that is up to 0.1 eV per atom above the lowest, with another gap and another ranking of the magnetic orders.", "The ground state's moments on uranium are the spins alone, without the orbital moments that spin–orbit coupling brings. The real moments on uranium, and their order, may be quite different, or they may vanish.", "r²SCAN puts the filled 5f levels of uranium too high and the empty ones too low, so the real gap may be much wider than r²SCAN's.", "r²SCAN can choose the wrong magnetic order, or give one to a crystal that really has none."], "caution": "Some of these results are doubtful; see the notes after them.", "structure": {"cell": {"a": 3.962, "b": 12.073, "c": 9.196}, "sites": [["Fe", "4a", 0, 0, 0], ["U", "4c", 0, 0.2408, 0.25], ["Se", "4c", 0, 0.9165, 0.25], ["Se", "8f", 0, 0.3603, 0.5556]], "relaxed_in": "r²SCAN", "starting_structure": "a calculated one from the Materials Project"}, "values": {"electron_mass_mₑ": 9.5, "electron_masses_by_direction_mₑ": {"along b": 8.1, "along a": 10, "along c": 11}, "electron_density_of_states_mass_mₑ": 8.3, "effective_density_of_conduction_states_at_300_K_per_cm3": 6.1e+20, "distance_to_the_next_conduction_band_of_its_spin_eV": 0.0, "hole_mass_mₑ": 3.5, "hole_masses_by_direction_mₑ": {"along b": 2.3, "along c": 4.3, "along a": 5.4}, "hole_density_of_states_mass_mₑ": 4.5, "effective_density_of_valence_states_at_300_K_per_cm3": 2.4e+20, "distance_to_the_next_valence_band_of_its_spin_eV": 0.0}, "ground_state": {"method": "r²SCAN", "program": "dft", "energy_above_hull_meV_per_atom": 34, "magnetic_order": "antiferromagnetic"}, "notes_on_the_results": {"notes": ["The gap of these bands, 0.38 eV, is well under HSE06's, 1.34, so their edges may be other states than the real ones, or have other shapes.", "The real crystal may be a metal, without these band edges.", "The magnetic cell is twice as large as the crystal's primitive cell. That folds the bands, so the next band can be the same one, brought from another wavevector.", "The remaining notes are on the crystal's structure and ground state.", "The ground state's band edges weren't searched for again with spin–orbit coupling, so its gap with that may be too wide."], "on_the_method": {"known_error": "We have no test on magnets or on bands as narrow as its electrons' and holes', whose masses depend strongly on the functional, and whose real carriers often hop as small polarons."}}, "run_times": {"this_property": ["r²SCAN single point with band energies, 6 runs (20 atoms, 96 k-points, spin-polarised): from 89 s (bands at 42 k-points) to 6.2 min (bands at 320 k-points) on 16 vCPUs (AMD EPYC), summing to 22 min.", "BoltzTraP2, band interpolation and Boltzmann transport (20 atoms, 24 bands, 629 irreducible k-points): 27 s on 4 vCPUs (AMD EPYC).", "Together these used 6.0 vCPU-hours."]}}